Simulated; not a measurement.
{"series": "A molecule breaks one of a surface atom's bonds (the proton's relay: none; the surface: amorphous Si₂N₂O with 1.7 NH₂, 3.4 OH and 3.4 NH per nm²; the site: 2; the bond: to *O (a back bond); the atom's end groups: (NH₂); the atom's bonds to the solid: 3)", "what_changes": "the etchant", "about": "These values are gathered from the members' own records, and the series may have further members that aren't given here. A pair of members is compared in the methods that have both. The methods disagree on it if two put it in opposite orders, each by more than any stated margin, and it's otherwise too close to tell if one is within that margin. Signs are counted likewise. A percentage is null where the mean size is within the margin. Agreement between methods doesn't show that they're right.", "quantities": [{"quantity": "the barrier from the lowest earlier minimum on the surface to the saddle, in eV", "methods_and_checks": ["Plane-wave PAW DFT on slabs in VASP 6.6.1, with no zero-point terms. A learned potential proposed the structures, r²SCAN+rVV10 converged them, and any other method is a single point on those. Where 17 saddles from the same search were set against experiments, mostly for small molecules on silicon and metals, r²SCAN+rVV10's energy from the gas was off by 0.38 eV on average (70% of their mean size), and too low in 16. Against seven measured activation energies of eliminations from silanes, halodisilanes and germanes in the gas, r²SCAN+rVV10 with zero-point terms was off by 0.18 eV on average (8%), and missed our mark on the changes between like reactions (0.28 eV off, or about 100% of their mean size). On those molecules ωB97M-V (7%) and CCSD(T) (5%) met our marks. The highest step of one atom's removal didn't predict the measured activation energies of eight whole etches of Si and SiO₂, and missed our mark. Three of those, all by halogens or their atoms, had a stage for which no path to a stable product was found, and the other five were off by 0.8 eV on average (about 80%). These checks, and any counts of repeated searches, are from calculations in our DFT code, another code. The quickest 26 of 28 steps that were searched afresh in both codes had the same sort of outcome, though in one a search found only a part of the path. Their r²SCAN+rVV10 barriers and other energies differed by a mean 0.018 eV (under 2%), and by at most 0.05 eV but for two reaction energies (0.13 and 0.28 eV), whose searches probably found different products. The other 2 weren't compared. RPBE has no dispersion term, so can put a state that dispersion binds, as it does a large adsorbed molecule, far too high. The methods' agreement is therefore also counted without it."], "members": [{"member": "HCl", "note": "Only a later part of the step has a saddle. In its adsorbed complex a proton is shared or has passed to a base."}, {"member": "HF", "note": "Its own record lists a doubt.", "r²SCAN+rVV10": 1.05, "HSE06-D3(BJ)": 1.15, "rev-vdW-DF2": 1.03, "RPBE": 1.24}, {"member": "H₂O", "note": "Its own record lists a doubt.", "r²SCAN+rVV10": 1.53, "HSE06-D3(BJ)": 1.64, "rev-vdW-DF2": 1.5, "RPBE": 1.65}], "agreement": {"margin": 0.03, "all methods but RPBE": {"on_each_member's_sign": {"agree": 2, "disagree": 0}, "on_each_pair's_order": {"agree": 1, "disagree": 0}}, "all methods": {"on_each_member's_sign": {"agree": 2, "disagree": 0}, "on_each_pair's_order": {"agree": 1, "disagree": 0}}, "HSE06-D3(BJ) against r²SCAN+rVV10": {"on_each_member's_sign": {"agree": 2, "disagree": 0}, "on_each_pair's_order": {"agree": 1, "disagree": 0}, "mean_difference": 0.105, "mean_absolute_difference_as_percent_of_the_mean_size": 8.1, "mean_absolute_difference_in_changes_between_members_as_percent_of_their_mean_size": 2.1}, "rev-vdW-DF2 against r²SCAN+rVV10": {"on_each_member's_sign": {"agree": 2, "disagree": 0}, "on_each_pair's_order": {"agree": 1, "disagree": 0}, "mean_difference": -0.025, "mean_absolute_difference_as_percent_of_the_mean_size": 1.9, "mean_absolute_difference_in_changes_between_members_as_percent_of_their_mean_size": 2.1}, "RPBE against r²SCAN+rVV10": {"on_each_member's_sign": {"agree": 2, "disagree": 0}, "on_each_pair's_order": {"agree": 1, "disagree": 0}, "mean_difference": 0.155, "mean_absolute_difference_as_percent_of_the_mean_size": 12.0, "mean_absolute_difference_in_changes_between_members_as_percent_of_their_mean_size": 14.6}}}, {"quantity": "the largest rise on the whole way from the reactants to the products, any desorption included, in eV", "methods_and_checks": ["Plane-wave PAW DFT on slabs in VASP 6.6.1, with no zero-point terms. A learned potential proposed the structures, r²SCAN+rVV10 converged them, and any other method is a single point on those. Where 17 saddles from the same search were set against experiments, mostly for small molecules on silicon and metals, r²SCAN+rVV10's energy from the gas was off by 0.38 eV on average (70% of their mean size), and too low in 16. Against seven measured activation energies of eliminations from silanes, halodisilanes and germanes in the gas, r²SCAN+rVV10 with zero-point terms was off by 0.18 eV on average (8%), and missed our mark on the changes between like reactions (0.28 eV off, or about 100% of their mean size). On those molecules ωB97M-V (7%) and CCSD(T) (5%) met our marks. The highest step of one atom's removal didn't predict the measured activation energies of eight whole etches of Si and SiO₂, and missed our mark. Three of those, all by halogens or their atoms, had a stage for which no path to a stable product was found, and the other five were off by 0.8 eV on average (about 80%). These checks, and any counts of repeated searches, are from calculations in our DFT code, another code. The quickest 26 of 28 steps that were searched afresh in both codes had the same sort of outcome, though in one a search found only a part of the path. Their r²SCAN+rVV10 barriers and other energies differed by a mean 0.018 eV (under 2%), and by at most 0.05 eV but for two reaction energies (0.13 and 0.28 eV), whose searches probably found different products. The other 2 weren't compared. RPBE has no dispersion term, so can put a state that dispersion binds, as it does a large adsorbed molecule, far too high. The methods' agreement is therefore also counted without it."], "members": [{"member": "HCl", "note": "Only a later part of the step has a saddle. In its adsorbed complex a proton is shared or has passed to a base."}, {"member": "HF", "note": "Its own record lists a doubt.", "r²SCAN+rVV10": 1.05, "HSE06-D3(BJ)": 1.15, "rev-vdW-DF2": 1.03, "RPBE": 1.24}, {"member": "H₂O", "note": "Its own record lists a doubt.", "r²SCAN+rVV10": 1.53, "HSE06-D3(BJ)": 1.64, "rev-vdW-DF2": 1.5, "RPBE": 1.65}], "agreement": {"margin": 0.03, "all methods but RPBE": {"on_each_member's_sign": {"agree": 2, "disagree": 0}, "on_each_pair's_order": {"agree": 1, "disagree": 0}}, "all methods": {"on_each_member's_sign": {"agree": 2, "disagree": 0}, "on_each_pair's_order": {"agree": 1, "disagree": 0}}, "HSE06-D3(BJ) against r²SCAN+rVV10": {"on_each_member's_sign": {"agree": 2, "disagree": 0}, "on_each_pair's_order": {"agree": 1, "disagree": 0}, "mean_difference": 0.105, "mean_absolute_difference_as_percent_of_the_mean_size": 8.1, "mean_absolute_difference_in_changes_between_members_as_percent_of_their_mean_size": 2.1}, "rev-vdW-DF2 against r²SCAN+rVV10": {"on_each_member's_sign": {"agree": 2, "disagree": 0}, "on_each_pair's_order": {"agree": 1, "disagree": 0}, "mean_difference": -0.025, "mean_absolute_difference_as_percent_of_the_mean_size": 1.9, "mean_absolute_difference_in_changes_between_members_as_percent_of_their_mean_size": 2.1}, "RPBE against r²SCAN+rVV10": {"on_each_member's_sign": {"agree": 2, "disagree": 0}, "on_each_pair's_order": {"agree": 1, "disagree": 0}, "mean_difference": 0.155, "mean_absolute_difference_as_percent_of_the_mean_size": 12.0, "mean_absolute_difference_in_changes_between_members_as_percent_of_their_mean_size": 14.6}}}, {"quantity": "the saddle's energy from the gas, in eV", "methods_and_checks": ["Plane-wave PAW DFT on slabs in VASP 6.6.1, with no zero-point terms. A learned potential proposed the structures, r²SCAN+rVV10 converged them, and any other method is a single point on those. Where 17 saddles from the same search were set against experiments, mostly for small molecules on silicon and metals, r²SCAN+rVV10's energy from the gas was off by 0.38 eV on average (70% of their mean size), and too low in 16. Against seven measured activation energies of eliminations from silanes, halodisilanes and germanes in the gas, r²SCAN+rVV10 with zero-point terms was off by 0.18 eV on average (8%), and missed our mark on the changes between like reactions (0.28 eV off, or about 100% of their mean size). On those molecules ωB97M-V (7%) and CCSD(T) (5%) met our marks. The highest step of one atom's removal didn't predict the measured activation energies of eight whole etches of Si and SiO₂, and missed our mark. Three of those, all by halogens or their atoms, had a stage for which no path to a stable product was found, and the other five were off by 0.8 eV on average (about 80%). These checks, and any counts of repeated searches, are from calculations in our DFT code, another code. The quickest 26 of 28 steps that were searched afresh in both codes had the same sort of outcome, though in one a search found only a part of the path. Their r²SCAN+rVV10 barriers and other energies differed by a mean 0.018 eV (under 2%), and by at most 0.05 eV but for two reaction energies (0.13 and 0.28 eV), whose searches probably found different products. The other 2 weren't compared. RPBE has no dispersion term, so can put a state that dispersion binds, as it does a large adsorbed molecule, far too high. The methods' agreement is therefore also counted without it."], "members": [{"member": "HCl", "note": "Only a later part of the step has a saddle. In its adsorbed complex a proton is shared or has passed to a base."}, {"member": "HF", "note": "Its own record lists a doubt.", "r²SCAN+rVV10": 0.06, "HSE06-D3(BJ)": 0.23, "rev-vdW-DF2": 0.09, "RPBE": 0.63}, {"member": "H₂O", "note": "Its own record lists a doubt.", "r²SCAN+rVV10": 0.62, "HSE06-D3(BJ)": 0.77, "rev-vdW-DF2": 0.65, "RPBE": 1.34}], "agreement": {"margin": 0.03, "all methods but RPBE": {"on_each_member's_sign": {"agree": 2, "disagree": 0}, "on_each_pair's_order": {"agree": 1, "disagree": 0}}, "all methods": {"on_each_member's_sign": {"agree": 2, "disagree": 0}, "on_each_pair's_order": {"agree": 1, "disagree": 0}}, "HSE06-D3(BJ) against r²SCAN+rVV10": {"on_each_member's_sign": {"agree": 2, "disagree": 0}, "on_each_pair's_order": {"agree": 1, "disagree": 0}, "mean_difference": 0.16, "mean_absolute_difference_as_percent_of_the_mean_size": 47.1, "mean_absolute_difference_in_changes_between_members_as_percent_of_their_mean_size": 3.6}, "rev-vdW-DF2 against r²SCAN+rVV10": {"on_each_member's_sign": {"agree": 2, "disagree": 0}, "on_each_pair's_order": {"agree": 1, "disagree": 0}, "mean_difference": 0.03, "mean_absolute_difference_as_percent_of_the_mean_size": 8.8, "mean_absolute_difference_in_changes_between_members_as_percent_of_their_mean_size": 0.0}, "RPBE against r²SCAN+rVV10": {"on_each_member's_sign": {"agree": 2, "disagree": 0}, "on_each_pair's_order": {"agree": 1, "disagree": 0}, "mean_difference": 0.645, "mean_absolute_difference_as_percent_of_the_mean_size": 189.7, "mean_absolute_difference_in_changes_between_members_as_percent_of_their_mean_size": 26.8}}}, {"quantity": "the adsorption energy, in eV"}, {"quantity": "the reaction energy, in eV", "methods_and_checks": ["Plane-wave PAW DFT on slabs in VASP 6.6.1, with no zero-point terms. A learned potential proposed the structures, r²SCAN+rVV10 converged them, and any other method is a single point on those. Where 17 saddles from the same search were set against experiments, mostly for small molecules on silicon and metals, r²SCAN+rVV10's energy from the gas was off by 0.38 eV on average (70% of their mean size), and too low in 16. Against seven measured activation energies of eliminations from silanes, halodisilanes and germanes in the gas, r²SCAN+rVV10 with zero-point terms was off by 0.18 eV on average (8%), and missed our mark on the changes between like reactions (0.28 eV off, or about 100% of their mean size). On those molecules ωB97M-V (7%) and CCSD(T) (5%) met our marks. The highest step of one atom's removal didn't predict the measured activation energies of eight whole etches of Si and SiO₂, and missed our mark. Three of those, all by halogens or their atoms, had a stage for which no path to a stable product was found, and the other five were off by 0.8 eV on average (about 80%). These checks, and any counts of repeated searches, are from calculations in our DFT code, another code. The quickest 26 of 28 steps that were searched afresh in both codes had the same sort of outcome, though in one a search found only a part of the path. Their r²SCAN+rVV10 barriers and other energies differed by a mean 0.018 eV (under 2%), and by at most 0.05 eV but for two reaction energies (0.13 and 0.28 eV), whose searches probably found different products. The other 2 weren't compared. RPBE has no dispersion term, so can put a state that dispersion binds, as it does a large adsorbed molecule, far too high. The methods' agreement is therefore also counted without it."], "members": [{"member": "HCl", "note": "Its own record lists a doubt. In its adsorbed complex a proton is shared or has passed to a base.", "r²SCAN+rVV10": 0.13, "HSE06-D3(BJ)": 0.16, "rev-vdW-DF2": 0.15, "RPBE": 0.69}, {"member": "HF", "note": "Its own record lists a doubt. It's to the lowest product found, which is at another bond or site than the path. The path's own is -0.36 eV in r²SCAN+rVV10.", "r²SCAN+rVV10": -0.65, "HSE06-D3(BJ)": -0.61, "rev-vdW-DF2": -0.49, "RPBE": -0.09}, {"member": "H₂O", "note": "Its own record lists a doubt. It's to the lowest product found, which is at another bond or site than the path. The path's own is +0.21 eV in r²SCAN+rVV10.", "r²SCAN+rVV10": -0.31, "HSE06-D3(BJ)": -0.29, "rev-vdW-DF2": -0.19, "RPBE": 0.3}], "agreement": {"margin": 0.03, "all methods but RPBE": {"on_each_member's_sign": {"agree": 3, "disagree": 0}, "on_each_pair's_order": {"agree": 3, "disagree": 0}}, "all methods": {"on_each_member's_sign": {"agree": 2, "disagree": 1}, "on_each_pair's_order": {"agree": 3, "disagree": 0}}, "HSE06-D3(BJ) against r²SCAN+rVV10": {"on_each_member's_sign": {"agree": 3, "disagree": 0}, "on_each_pair's_order": {"agree": 3, "disagree": 0}, "mean_difference": 0.03, "mean_absolute_difference_as_percent_of_the_mean_size": 8.3, "mean_absolute_difference_in_changes_between_members_as_percent_of_their_mean_size": 2.6}, "rev-vdW-DF2 against r²SCAN+rVV10": {"on_each_member's_sign": {"agree": 3, "disagree": 0}, "on_each_pair's_order": {"agree": 3, "disagree": 0}, "mean_difference": 0.1, "mean_absolute_difference_as_percent_of_the_mean_size": 27.5, "mean_absolute_difference_in_changes_between_members_as_percent_of_their_mean_size": 17.9}, "RPBE against r²SCAN+rVV10": {"on_each_member's_sign": {"agree": 2, "disagree": 1}, "on_each_pair's_order": {"agree": 3, "disagree": 0}, "mean_difference": 0.577, "mean_absolute_difference_as_percent_of_the_mean_size": 158.7, "mean_absolute_difference_in_changes_between_members_as_percent_of_their_mean_size": 6.4}}}]}